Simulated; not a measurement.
{"formula": "YBiCu2O2S2", "space_group": "P4mm", "property": "elastic stiffness", "method": {"name": "r²SCAN, from the stresses under strains of about 1% with the atoms relaxed, at 0 K", "program": "dft", "known_error": "In our tests of r²SCAN on semiconductors and insulators without moments, the bulk modulus was typically 6% from the measured one (167 crystals), and the shear modulus 4%, mostly too high (57)."}, "notes": ["The constants are the independent ones, in Voigt's notation, with x along a and y in the plane of a and b.", "The first three moduli are a polycrystal's, as Hill's means of Reuss's and Voigt's bounds, and they give the sound speeds and the Debye temperature. The hydrostatic bulk modulus is a single crystal's, in the limit of zero pressure. The minimum conductivity is Cahill's estimate of what vibrations alone would carry in the same solid fully disordered, at high temperature, and isn't the crystal's.", "An elastically stable crystal can still have unstable vibrations.", "The values leave out spin–orbit coupling.", "The remaining notes are on the crystal's structure and ground state.", "r²SCAN binds monovalent Cu in oxides too weakly against divalent Cu and the metal, by about 0.1 eV for each Cu atom in our test against measurement. So it makes Cu₂O unstable against CuO and Cu, though the real one is stable.", "r²SCAN puts Cu's and Ag's filled d levels too high, so such a compound's gap is typically 0.6 to 1.1 eV too narrow, and can close.", "With spin–orbit coupling a gap in r²SCAN is usually too narrow, so it needn't be nearer the real one than the gap without."], "structure": {"cell": {"a": 3.826, "c": 8.506}, "sites": [["Y", "1a", 0, 0, 0], ["Bi", "1b", 0.5, 0.5, 0.285], ["Cu", "2c", 0.5, 0, 0.6555], ["O", "2c", 0.5, 0, 0.1411], ["S", "1a", 0, 0, 0.4923], ["S", "1b", 0.5, 0.5, 0.8301]], "relaxed_in": "r²SCAN", "starting_structure": "a calculated one from the Open Quantum Materials Database"}, "values": {"bulk_modulus_GPa": 96.7, "shear_modulus_GPa": 41.9, "young_modulus_GPa": 110, "poisson_ratio": 0.31, "elastically_stable": true, "elastic_constants_GPa": {"C11": 189, "C12": 64.8, "C13": 65.0, "C33": 122, "C44": 33.0, "C66": 49.0}, "density_g_per_cm3": 6.95, "hydrostatic_bulk_modulus_GPa": 94.6, "bulk_modulus_bounds_GPa": [94.6, 98.8], "shear_modulus_bounds_GPa": [40.5, 43.3], "universal_anisotropy_index": 0.39, "bulk_over_shear_modulus": 2.31, "young_moduli_along_x_y_z_GPa": [148, 148, 88.7], "linear_compressibilities_along_x_y_z_per_TPa": [2.53, 2.53, 5.5], "longitudinal_sound_speed_km_per_s": 4.69, "transverse_sound_speed_km_per_s": 2.46, "mean_sound_speed_km_per_s": 2.75, "debye_temperature_K": 328, "minimum_lattice_thermal_conductivity_W_per_m_K": 0.86}, "ground_state": {"method": "r²SCAN", "program": "dft", "energy_above_hull_meV_per_atom": 25, "magnetic_order": "none"}, "run_times": {"this_property": ["r²SCAN relaxation in a fixed cell for the elastic constants (8 atoms, 144 k-points, 6 steps): 17 s on 16 vCPUs (AMD EPYC).", "r²SCAN relaxation in a fixed cell for the elastic constants, 4 runs (8 atoms, 144 k-points): from 10 s (1 step) to 44 s (6 steps) on 4 vCPUs (AMD EPYC), summing to 1.9 min.", "Together these used 12 vCPU-minutes."]}}